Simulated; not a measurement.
{"formula": "ZnScRhO4", "space_group": "Imma", "property": "effective masses", "method": {"name": "r²SCAN without spin–orbit coupling or phonons, as the bare bands' conductivity masses, averaged over each edge's carriers at 300 K", "program": "The DFT code and BoltzTraP2 26.3.1", "known_error": "We have no test on the edges of a gap that may lie between d levels, whose masses depend strongly on the functional."}, "notes": ["A carrier's mass is the harmonic mean over directions.", "The distance to the next band is the least at one k-point, among the states within 0.1 eV of the edge.", "Coordinates of k are in the reciprocal axes of the conventional cell.", "The remaining notes are on the crystal's structure and ground state.", "The gap of an oxide of Zn, Cd, In or tetravalent Sn in r²SCAN is often half the real one."], "caution": "Some of these results are doubtful; see the notes after them.", "values": {"electron_mass_mₑ": 0.62, "electron_masses_by_direction_mₑ": {"along b": 0.53, "along c": 0.65, "along a": 0.7}, "electron_density_of_states_mass_mₑ": 0.61, "effective_density_of_conduction_states_at_300_K_per_cm3": 1.2e+19, "conduction_bottom_at": "zone-boundary point k = (0, 0, 1)", "distance_to_the_next_conduction_band_eV": 0.76, "hole_mass_mₑ": 2.1, "hole_masses_by_direction_mₑ": {"along a": 1.6, "along c": 1.8, "along b": 3.8}, "hole_density_of_states_mass_mₑ": 2.1, "effective_density_of_valence_states_at_300_K_per_cm3": 7.7e+19, "valence_top_at": "zone-boundary point k = (0, 0, 1)", "distance_to_the_next_valence_band_eV": 0.08}, "structure": {"cell": {"a": 6.128, "b": 6.156, "c": 8.406}, "sites": [["Zn", "4e", 0, 0.25, 0.6168], ["Sc", "4a", 0, 0, 0], ["Rh", "4c", 0.25, 0.25, 0.25], ["O", "8h", 0, 0.0238, 0.2514], ["O", "8i", 0.2301, 0.25, 0.0042]], "relaxed_in": "r²SCAN", "starting_structure": "a calculated one from the Alexandria database"}, "ground_state": {"method": "r²SCAN", "program": "dft", "energy_above_hull_meV_per_atom": 5, "magnetic_order": "none"}, "notes_on_the_results": {"notes": ["The gap of these bands, 1.16 eV, is well under HSE06's with spin–orbit coupling, 2.65, but HSE06 can overstate the gaps of such compounds, so either may be the nearer."]}, "run_times": {"this_property": ["r²SCAN single point with band energies (14 atoms, 4×4×4 k-mesh, bands at 64 k-points): 14 s on 4 vCPUs (AMD EPYC).", "r²SCAN single point with band energies, 4 runs (14 atoms, 4×4×4 k-mesh): from 7 s (bands at 102 k-points) to 12 s (bands at 320 k-points) on 16 vCPUs (AMD EPYC), summing to 39 s.", "BoltzTraP2, band interpolation and Boltzmann transport (14 atoms, 4 bands, 336 irreducible k-points): 5 s on 4 vCPUs (AMD EPYC).", "Together these used 12 vCPU-minutes."]}}